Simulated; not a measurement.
{"formula": "La4SnSbSe2", "space_group": "P2/m", "property": "Mössbauer parameters", "of": {"nucleus": "121Sb"}, "method": {"name": "r²SCAN+rVV10", "program": "dft", "known_error": "In our tests its isomer shifts missed 16 measured ones by 0.5 mm/s on average, and its quadrupole couplings missed 83 measured ones of various elements, three of them Sb's, by 10% in the median."}, "notes": ["The parameters are for atoms at rest. Velocities are for the γ ray of 37.13 keV. The coupling is eQVzz, for the ground level's tabulated quadrupole moment Q of −543 mb (Stone, IAEA, INDC(NDS)-0833, 2021).", "The isomer shift is against InSb, from the density at the nucleus by a straight line that is fitted to the measured shifts of 16 sites. In our tests that line put InSb itself at +0.47 mm/s, and not at zero. How well it ranks similar crystals hasn't been tested.", "Spin–orbit coupling is left out, which can move the gradients at and beside Sn and Sb. In our tests it moved some heavy elements' by next to nothing, and Bi's in Bi₂Se₃ by over half."], "structure": {"cell": {"a": 7.694, "b": 4.502, "c": 7.791, "beta": 109.69}, "sites": [["La", "2m", 0.2565, 0, 0.7543], ["La", "2n", 0.2559, 0.5, 0.2502], ["Sn", "1a", 0, 0, 0], ["Sb", "1f", 0, 0.5, 0.5], ["Se", "1e", 0.5, 0.5, 0], ["Se", "1g", 0.5, 0, 0.5]], "relaxed_in": "r²SCAN+rVV10", "starting_structure": "a calculated one from the Alexandria database"}, "values": {"sites": {"Sb": {"isomer_shift_mm_per_s": 1.16, "quadrupole_coupling_mm_per_s": -1.09, "Vzz_1e21_V_per_m2": 2.49, "asymmetry": 0.52, "Vzz_axis": "at 53° to its shortest bond (to La)"}}}, "ground_state": {"method": "r²SCAN+rVV10", "program": "dft", "energy_above_hull_meV_per_atom": 15, "magnetic_order": "none"}, "notes_on_the_results": {"notes": ["By Löwdin's projections, Sb's valence shell holds 1.52 s and 3.87 p electrons, of which the p orbital along the axis of Vzz holds 1.30 electrons, and the two across it 1.29 each on average. These counts move charge from anions to cations, so they compare only between sites with like neighbours, and to about 0.03 electron. In our tests an imbalance of under 0.2 electron followed the gradient poorly. In a few test crystals an s electron was worth about −19 mm/s of shift, and a p electron +1."]}, "run_times": {"this_property": ["r²SCAN+rVV10 single point with electric field gradients, 2 runs (8 atoms): 21 s (686 k-points) and 36 s (1,458 k-points) on 16 vCPUs (AMD EPYC).", "r²SCAN+rVV10 single point (8 atoms, 336 k-points): 21 s on 16 vCPUs (AMD EPYC).", "Together these used 21 vCPU-minutes."]}}